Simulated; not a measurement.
{"formula": "K4La3PrS8", "space_group": "R-3m", "property": "band gap", "method": {"name": "HSE06, without phonons or spin–orbit coupling", "program": "our DFT code", "known_error": "In our tests on six semiconductors with 4f electrons in the core, HSE06's gap was narrower than the measured one, mostly an edge of absorption, by 0.35 eV on average and by up to 0.6."}, "notes": ["Whether the gap is direct is left open, since the calculated cell is nearly 4 copies of a smaller one, whose bands it folds together.", "Real 4f levels can lie within the gap, and absorb light below it.", "The remaining notes are on the crystal's structure and ground state.", "Pr is calculated as trivalent, with its 4f electrons held in the core, so their moment and levels are left out. Its PAW file is pslibrary's, regenerated with an added f projector that was set by agreement with VASP."], "structure": {"cell": {"a": 8.511, "c": 21.794}, "sites": [["K", "3a", 0, 0, 0], ["K", "9e", 0.5, 0, 0], ["La", "9d", 0.5, 0, 0.5], ["Pr", "3b", 0, 0, 0.5], ["S", "6c", 0, 0, 0.2374], ["S", "18h", 0.1657, 0.8343, 0.5707]], "relaxed_in": "r²SCAN+rVV10", "starting_structure": "a calculated one from the Alexandria database"}, "values": {"band_gap_eV": 3.38, "gap_type": null, "least_direct_gap_eV": null}, "ground_state": {"method": "r²SCAN+rVV10", "program": "our DFT code", "energy_above_hull_meV_per_atom": 0, "band_gap_eV": 2.82, "magnetic_order_without_4f_moments": "none"}, "run_times": {"this_property": ["Our DFT code, HSE06 single point with band energies (16 atoms, 3×3×3 k-mesh, bands at 4 k-points): 1.7 min on 16 vCPUs (AMD EPYC)."]}}